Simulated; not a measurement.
{"formula": "PdAuZn2", "space_group": "P4/mmm", "property": "surface energy and work function", "of": {"face": "(0 0 1)", "termination": "half a plane of Au, with Zn at 1.60 Å beneath it as cut"}, "method": {"name": "r²SCAN on a slab", "program": "dft", "known_error": "In our r²SCAN tests, work functions were 0.2 eV too low on average and up to 0.7 (37 faces of 16 crystals), and five elements' mean surface energies within 21% of measurement; compounds' are untested."}, "notes": ["The surface stress is rough: in our test on one face of a metal, it went from 0.8 to 1.9 N/m with the mesh and the thickness.", "The cut leaves half of one plane on each side, and a face that ends in a whole plane can have very different values.", "The cut breaks 41.1 Au–Zn (2.73 Å), 10.3 Au–Au (3.12 Å), 10.3 Pd–Au (3.03 Å) and 10.3 Zn–Zn (3.20 Å) bonds per nm², for the two new faces together.", "The slab is bare and stoichiometric. A learned potential (PET-OMat) chose its cut and starting positions, from which r²SCAN relaxed it. A reconstruction may have been missed, and no other thickness was tried.", "The values leave out spin–orbit coupling."], "caution": "The crystal's structure or ground state is in some doubt; see the notes after the results.", "structure": {"cell": {"a": 3.121, "c": 6.069}, "sites": [["Pd", "1a", 0, 0, 0], ["Au", "1b", 0, 0, 0.5], ["Zn", "2h", 0.5, 0.5, 0.2363]], "relaxed_in": "r²SCAN", "starting_structure": "a calculated one from the Alexandria database", "slab": {"atoms": 24, "thickness_A": 18.2, "surface_cell": {"a": 3.12, "b": 6.24, "gamma": 90.0}}}, "values": {"surface_energy_J_per_m2": 1.21, "work_function_eV": 4.71, "tensile_surface_stress_averaged_over_directions_N_per_m": 2.6, "outer_atoms_move_out_from_slab_middle_A": {"Au": -0.12}}, "ground_state": {"method": "r²SCAN", "program": "dft", "energy_above_hull_meV_per_atom": 9, "magnetic_order": "none"}, "notes_on_the_results": {"notes": ["Another cut of this face gives 1.2 J/m², as the mean of its two sides.", "The remaining notes are on the crystal's structure and ground state.", "Learned potentials relaxed some other structures of this formula and put them higher, and DFT didn't calculate them, so one may still be lower."]}, "run_times": {"this_property": ["The learned potential PET-OMat, first guess at the structure, which DFT may not use (4 atoms): 8 s on 4 vCPUs (AMD EPYC).", "The learned potential PET-OMat, screening and relaxations of candidate slabs, 3 runs (at most 112 atoms): from 23 s (1 face) to 72 s (14 faces) on 16 vCPUs, summing to 2.1 min.", "r²SCAN relaxation in a fixed cell, 4 runs (cell with vacuum): from 14 s (12 atoms, 144 k-points, 4 steps) to 2.4 min (40 atoms, 36 k-points, 5 steps) on 16 vCPUs (Intel Xeon), summing to 3.7 min.", "r²SCAN single point, 5 runs: from 11 s (8 atoms, 1,782 k-points) to 89 s (40 atoms, 81 k-points, cell with vacuum) on 16 vCPUs (Intel Xeon), summing to 3.0 min.", "r²SCAN single point, 3 runs: from 14 s (4 atoms, 3,564 k-points) to 46 s (12 atoms, 324 k-points, cell with vacuum) on 4 vCPUs (Intel Xeon), summing to 97 s.", "Together these used 2.4 vCPU-hours.", "These runs were for 4 cuts of its faces together."]}}